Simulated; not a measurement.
{"film": "amorphous In₂O₃", "defect": "an oxygen vacancy", "method": "Plane-wave PAW DFT in VASP 6.6.1, with the potentials In_d, Ga_d_GW, Zn, O and H, at 450 eV, in a periodic amorphous cell of about 72 metal atoms, made self-consistent at the one k-point (¼, ¼, ¼). Each run begins with a rough one in PBEsol, which in a charged cell gives a BRMIX warning, as it starts from neutral atoms. Every run is a single point at a structure that r²SCAN relaxed in our DFT code, in a cell that a learned potential had quenched. A defect's structure is a minimum from a search about one site. It needn't be the lowest there, nor its charge the stable one. The cell has one defect for about 100 O, and a uniform background cancels any charge. Its O are matched to the perfect film's by the least movement, which also names any vacant site, and a distance from the defect is from the nearest of that site and its H. The O K edge is the absorption of X-rays by one O's 1s electron, in the dipole approximation, as the mean of three polarisations. The cell is made self-consistent, without spin, with a whole 1s electron or half of one taken from that O and from the cell, in the meta-GGA r²SCAN or LAK. With that density held, the empty levels are found at four special k-points. A line's energy is its level, plus the cost in total energy of the whole hole in the same functional, plus one constant for each method, which puts crystalline ZnO's highest peak at 537.6 eV, the median of seven published spectra, which span 1.1 eV. Lines are Gaussians, 1 eV wide at half height, and there are no vibrations or excitations of a second electron. Everything is for 528 to 548 eV. The edge is where the cross-section first reaches 0.25 Mb, the mean energy is weighted by it, and a peak is a maximum that stands out by 3% of the highest. An initial-state shift is the depth of r²SCAN's 1s level with no hole, less the mean in the perfect cell. For that, the levels of the half of the atoms that lie furthest from the defect are aligned with the perfect cell's. The O is the hydroxyl's, or at a vacancy the one within 4 Å whose level the vacancy changes most, up or down. It's compared with the O at the same site of the perfect film. A film's spectrum would be the mean over all its O. In, Ga and Zn count as bonded to O within 2.65, 2.35 and 2.5 Å, and to H within 2.45, 2.2 and 2.25, and H to O within 1.3.", "film's_making": "The film is modelled by 7 cubic, periodic and stoichiometric cells of 180 atoms, with no surface and no hydrogen of their own. A learned potential cooled each from a melt, at 30 K/ps from 1,900 to 700 K, at no pressure. Most compositions were cooled more slowly, but those like this one then tend to crystallise. 5 more of this film's cells were dropped for beginning to crystallise. r²SCAN relaxed the cells to zero pressure, though a cube keeps a shear stress of about 1 GPa, and aged them: it put a vacancy (neutral, and +2) or a proton at each O, or a hydride beside each metal atom, relaxed, undid that and relaxed again, and kept any form that was over 0.04 eV lower with no O–O or metal–metal bond. A wider search can still find lower ones. A sputtered or ALD film isn't made so, and its structure may differ.", "known_errors": "At three sites in r²SCAN with a whole hole, a 3×3×3 mesh in place of the four k-points changed the cross-section by 1% on average, and moved the edge and peaks by at most 0.1 eV, though a faint peak can come or go. No larger cell was tried, and no second code has repeated a spectrum.", "lab_check": "Six measured peaks of crystalline β-Ga₂O₃, In₂O₃ and Mg(OH)₂ were compared with our nearest ones. On the scale that we had fixed beforehand, from the highest peaks of ZnO and MgO, r²SCAN's with a whole hole were 1.0 eV off on average, or 30% of the peaks' spacing, which misses our bar of 15%. That matched different peaks of MgO, so after seeing the spectra we set the scale here on ZnO alone. On it the miss is 0.5 eV (15%) with a whole hole in either functional, which is no fresh test. Half a hole does as well on the oxides, but gives no separate first peak in the hydroxide. The heights weren't checked, and we found no measured spectrum of a film like these or of a defect.", "series": "O K edges: oxygen vacancies in amorphous In₂O₃", "cell": {"name": "cell 6, site 176", "atoms_with_no_defect": "In72 O108", "side_Å": 13.45, "film's_density_g/cm³": 6.77}, "charge": "0", "metals_about_the_vacant_site_in_the_perfect_film": "In4", "atoms_within_4_Å_of_the_defect_or_described_below,_by_their_numbers_in_this_cell,_xyz_in_Å": "the vacant site: 0.00 0.00 0.00; In 60: 1.71 -0.77 -0.73; In 48: -0.39 -0.72 1.95; In 42: -0.26 2.08 -1.00; O 149: -1.85 0.81 -1.80; In 23: -0.94 -0.97 -2.46; O 153: 0.47 -2.29 -1.59; O 97: 1.68 0.07 2.46; O 94: -2.57 -0.51 1.45; O 158: 1.18 2.82 0.27; O 125: -1.78 2.44 0.59; O 119: -0.28 -2.83 1.30; O 98: -2.30 -2.19 -1.11; O 109: 3.33 0.48 -0.21; In 13: -3.25 1.01 -0.03; In 54: 2.68 1.77 1.39; O 113: 2.69 -2.23 0.66; O 143: -0.75 0.90 3.37; O 101: 0.71 -0.21 -3.58; In 67: -0.88 -3.68 -0.62", "about_this_form": ["This form is a minimum in r²SCAN, but not in HSE06. Relaxing it in HSE06 in our DFT code led to another structure, with a move of 0.5 Å and a formation energy about 0.1 eV lower. All values here, HSE06's included, are at r²SCAN's structure.", "In r²SCAN this form's highest filled level lies over the conduction edge or within 0.3 eV of it, so in a larger cell the band may take its electrons."], "O": "atom 149", "is": "the most changed O within 4 Å", "neighbours_(and_how_many_O_each_metal_has)": "In at 2.11 Å (5 O), In at 2.18 Å (5 O), In at 2.27 Å (6 O), In at 2.27 Å (6 O)", "from_the_defect_Å": 2.71, "in_the_perfect_film": "In at 2.07 Å (6 O), In at 2.16 Å (6 O), In at 2.19 Å (6 O), In at 2.28 Å (7 O)", "moved_from_there_Å": 0.21, "initial-state_shift_in_r²SCAN_eV": 0.61, "of_which_the_change_from_the_perfect_film_eV": 0.53, "absorption_in_the_perfect_film": {"cross-section_in_Mb_at_every_0.5_eV_from_528_eV": {"r²SCAN, whole hole": "0.00 0.00 0.00 0.00 0.01 0.02 0.06 0.13 0.24 0.44 0.81 1.27 1.38 1.02 0.62 0.47 0.46 0.45 0.45 0.52 0.68 0.85 0.93 0.90 0.77 0.67 0.56 0.47 0.44 0.43 0.39 0.33 0.27 0.24 0.24 0.24 0.25 0.26 0.28 0.30 0.30", "r²SCAN, half a hole": "0.00 0.00 0.00 0.01 0.02 0.05 0.10 0.16 0.26 0.43 0.77 1.23 1.46 1.18 0.77 0.59 0.54 0.51 0.52 0.61 0.77 0.94 1.04 1.05 1.03 0.93 0.75 0.64 0.61 0.58 0.49 0.39 0.32 0.29 0.29 0.29 0.30 0.30 0.32 0.34 0.32", "LAK, whole hole": "0.00 0.00 0.00 0.00 0.01 0.02 0.06 0.13 0.24 0.43 0.79 1.24 1.35 1.01 0.64 0.49 0.45 0.43 0.42 0.48 0.63 0.78 0.87 0.87 0.77 0.65 0.55 0.46 0.43 0.43 0.39 0.33 0.27 0.24 0.23 0.24 0.24 0.26 0.27 0.29 0.30"}, "peaks_in_eV_(and_Mb)": {"r²SCAN, whole hole": "533.8 (1.41), 539.1 (0.93)", "r²SCAN, half a hole": "533.9 (1.46), 539.3 (1.05)", "LAK, whole hole": "533.8 (1.37), 539.2 (0.89)"}, "edge_eV": {"r²SCAN, whole hole": 532.04, "r²SCAN, half a hole": 531.96, "LAK, whole hole": 532.05}, "mean_energy_eV": {"r²SCAN, whole hole": 538.28, "r²SCAN, half a hole": 538.49, "LAK, whole hole": 538.27}}, "absorption_with_the_defect": {"cross-section_in_Mb_at_every_0.5_eV_from_528_eV": {"r²SCAN, whole hole": "0.00 0.00 0.00 0.00 0.01 0.05 0.14 0.29 0.43 0.63 0.96 1.23 1.17 0.84 0.60 0.54 0.56 0.58 0.53 0.51 0.57 0.65 0.70 0.70 0.66 0.57 0.48 0.43 0.41 0.38 0.34 0.29 0.25 0.23 0.23 0.23 0.24 0.26 0.30 0.35 0.37", "r²SCAN, half a hole": "0.00 0.00 0.00 0.02 0.06 0.14 0.25 0.36 0.48 0.74 1.03 1.26 1.22 0.99 0.77 0.69 0.70 0.66 0.63 0.64 0.71 0.81 0.86 0.86 0.81 0.71 0.62 0.57 0.53 0.48 0.40 0.33 0.29 0.27 0.26 0.26 0.28 0.31 0.36 0.38 0.36", "LAK, whole hole": "0.00 0.00 0.00 0.00 0.01 0.06 0.15 0.28 0.41 0.62 0.97 1.23 1.15 0.82 0.60 0.54 0.56 0.56 0.49 0.48 0.53 0.61 0.66 0.68 0.65 0.56 0.46 0.41 0.40 0.38 0.34 0.29 0.25 0.23 0.22 0.22 0.23 0.26 0.30 0.35 0.36"}, "peaks_in_eV_(and_Mb)": {"r²SCAN, whole hole": "533.7 (1.25), 536.3 (0.58), 539.2 (0.71)", "r²SCAN, half a hole": "533.7 (1.28), 539.2 (0.86)", "LAK, whole hole": "533.6 (1.25), 539.5 (0.68)"}, "edge_eV": {"r²SCAN, whole hole": 531.39, "r²SCAN, half a hole": 531.0, "LAK, whole hole": 531.38}, "mean_energy_eV": {"r²SCAN, whole hole": 537.98, "r²SCAN, half a hole": 537.98, "LAK, whole hole": 537.97}}, "change_from_the_perfect_film_eV": {"edge": {"r²SCAN, whole hole": -0.65, "r²SCAN, half a hole": -0.96, "LAK, whole hole": -0.67}, "mean energy": {"r²SCAN, whole hole": -0.3, "r²SCAN, half a hole": -0.51, "LAK, whole hole": -0.31}}, "run_times": ["r²SCAN ground state, with core levels and field gradients, in VASP, 2 runs (179 to 180 atoms): 550 to 623 s each on 16 vCPUs (AMD EPYC).", "r²SCAN single point with a core hole, and its absorption at that density, in VASP, 2 runs (179 to 180 atoms): 2,218 to 2,345 s each on 16 vCPUs (AMD EPYC).", "r²SCAN single point with half a core hole, and its absorption at that density, in VASP, 2 runs (179 to 180 atoms): 2,306 to 2,898 s each on 16 vCPUs (AMD EPYC).", "LAK single point with a core hole, and its absorption at that density, in VASP, 2 runs (179 to 180 atoms): 2,345 to 2,788 s each on 16 vCPUs (AMD EPYC, Intel Xeon).", "LAK ground state, with core levels and field gradients, in VASP, 2 runs (179 to 180 atoms): 813 to 957 s each on 16 vCPUs (AMD EPYC)."]}